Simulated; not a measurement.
{"formula": "NbRh2Pt6", "space_group": "P4_2/mnm", "property": "Bader charges", "method": {"name": "r²SCAN, with Bader's analysis of the density", "program": "our DFT code", "known_error": "In our tests on over 100 crystals, our DFT code's and VASP's mean charges of an element differed by 0.01 e in the median, and by about 0.3 e at most, in perchlorates, where our DFT code's match a calculation with all the electrons."}, "notes": ["Sites are numbered by element in the order of the structure's list, and are given only where an element's atoms differ by 0.05 e or more.", "A Bader charge is not an oxidation state: in a salt it's usually smaller, and in an alloy it also counts how the atoms share the space.", "Our own script averages the atoms' charges, and gives any maximum of the density on a bond between two like atoms of a non-metal or metalloid to those atoms.", "Electrons between the atoms, as in an electride, count as an atom's unless the density has a maximum there.", "The values leave out spin–orbit coupling."], "structure": {"cell": {"a": 8.336, "c": 3.904}, "sites": [["Nb", "2a", 0, 0, 0], ["Rh", "4f", 0.339, 0.339, 0], ["Pt", "4g", 0.3372, 0.6628, 0], ["Pt", "8i", -0.0002, 0.6711, 0]], "relaxed_in": "r²SCAN", "starting_structure": "a calculated one from the Alexandria database"}, "values": {"mean_charges_e": {"Nb": 1.72, "Rh": 0.01, "Pt": -0.29}, "charges_of_unlike_sites_e": {"Pt1": -0.35, "Pt2": -0.27}, "mean_basin_volumes_Å3": {"Nb": 11.1, "Rh": 13.9, "Pt": 16.1}}, "ground_state": {"method": "r²SCAN", "program": "our DFT code", "energy_above_hull_meV_per_atom": 0, "magnetic_order": "none"}, "run_times": {"this_property": ["Our DFT code, r²SCAN single point with Bader charges (18 atoms, 350 k-points): 26 s on 16 vCPUs (Intel Xeon)."]}}